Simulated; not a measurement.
{"material": "anatase TiO₂ with 1 Zn for Ti and 2 interstitial H in 16 formula units, in the lowest arrangement found, stress-free", "wanted": "its permittivity, soft modes and gap, as a capacitor's dielectric", "series": ["anatase TiO₂ with 1 M for Ti and 2 interstitial H in 16 formula units, in the lowest arrangement found, stress-free: M changes", "anatase TiO₂ with 1 Zn for Ti in 16 formula units, made neutral, in the lowest arrangement found, stress-free: what makes it neutral changes", "anatase TiO₂ with n times 1 Zn for Ti and 2 interstitial H, in the lowest arrangement found, stress-free: the share changes"], "method": "Plane-wave PAW DFT in VASP 6.6.1 (a patched build, r10), at 0 K and without spin, in a neutral periodic cell, Ti₁₅ZnH₂O₃₂. It has a cutoff of 600 eV, mostly the GW potentials, a correction for Pulay stress, and 4 k-points, moved a quarter of a step off Γ. The learned potential PET-MAD relaxed all 300 distinct arrangements of the added and missing atoms. It then searched for distortions from 222 shaken starts, and PBEsol relaxed its lowest 6 minima and went on from the lowest. The arrangements had two searches, of which the second and longer favoured symmetric ones, and replaced the first only if PBEsol put it 3 meV per formula unit lower. Each functional relaxed the atoms and the lattice itself, and went on downhill wherever a vibration at Γ was unstable, alone or with a strain, whose stiffness was taken from the learned potential. So only distortions with this cell's period were tried. Force constants are by central differences: along all 147 directions in PBEsol, and along the soft and polar ones (29 in r²SCAN+rVV10 and 32 in the LDA) in the others, with PBEsol's between the rest. Optical permittivities and Born charges are by perturbation theory, which VASP doesn't have for meta-GGAs. So each permittivity that is labelled r²SCAN+rVV10 has that functional's structure and forces, but PBEsol's optical part and Born charges on that structure. For fields of 1 MV/cm, the atoms are relaxed at fixed strain under the field's forces on their zero-field Born charges, with the symmetry that the field leaves. Gaps are on a finer mesh through Γ. A hybrid's is for the r²SCAN+rVV10 structure, as PBEsol's gap there plus the hybrid's change from it on a coarse mesh. The dielectric-dependent hybrid is PBE0 with its share of exact exchange set to 1 over PBEsol's mean optical permittivity there. In r²SCAN+rVV10 the force on an atom of Zn has a numerical ripple as it crosses the real-space grid. That was measured by sliding the whole crystal rigidly, at one k-point, and taken off the force constants, though some of it remains in the structure and in the values in a field. ", "definitions": "Permittivities are relative and at fixed strain, for one domain with classical ions at 0 K, and have no part from moving walls, hopping defects or carriers. a, b and c are the conventional axes of the ideal anatase structure, as this cell deforms them. Where it shears them, values along a, b and c are along the three perpendicular directions that lie nearest to them. A mean is a third of the trace. A numerical range is for every force constant being 0.1 eV/Å² stiffer or softer, and a permittivity is given as over a value where a direction that carries a dipole is too flat to resolve. The permittivity between two fields is the change in electric displacement over the change in field, each applied to the relaxed cell. An axis's soft mode is the lowest transverse vibration that gives at least a tenth of the ions' permittivity along it, or else the one that gives most. Where several give about a tenth, a slight change in the forces can change which that is. A negative frequency is an imaginary one. A polar distortion is one that allows a polarisation which the ions on their ideal sites wouldn't, and may be only a dopant's off-centring. Shifts are from the nearest ideal sites, less the anions' mean shift. Their polarisation has no part from the electrons, and includes that of the atoms that move around a dopant or vacancy, which isn't ferroelectricity. Space groups hold within 0.012 Å, and coordinations are Hoppe's effective ones. A cell's framework is the bonds of the cations on Ti's sites, up to 1.3 times each one's mean length. The cell counts as its phase while it keeps most of the ideal framework's bonds, gains few others, and keeps roughly its shape, so it may be tilted, distorted, or rebuilt around a dopant.", "known_errors": ["Against measurements, where the first method is judged by marks that were set beforehand. In these checks alone, a cell with any polar distortion counts as having a 1/ε of 0, since none of the measured crystals is ferroelectric.", "1/ε of rutile, anatase, SnO₂ and GeO₂ at room temperature, in r²SCAN+rVV10, PBEsol and the LDA: 7 values are off by a mean 27%, 31% and 21%, or with signs −23%, −31% and −19% (mark 20%). That misses.", "1/ε of rutile, titanates and BaZrO₃ under 50 K, in r²SCAN+rVV10, PBEsol and the LDA: 6 values are off by a mean 32%, 49% and 31%, or with signs −27%, −49% and −2.7% (mark 20%). That misses.", "1/ε between undoped oxides or their axes, in r²SCAN+rVV10, PBEsol and the LDA: 20 changes are off by 23%, 24% and 26% of their mean size (mark 50%); the sign is right in 20, 20 and 20 of 20 (mark 80%). That passes. Scored again afterwards, with each polar cell's own permittivity: 20 changes are off by 24%, 26% and 26% of their mean size; the sign is right in 20, 19 and 20 of 20.", "1/ε with doping or alloying, in rutile, perovskites and MgO, where Al in rutile has only a sign, in r²SCAN+rVV10, PBEsol and the LDA: 7 changes are off by 132%, 122% and 136% of their mean size (mark 50%); the sign is right in 8, 5 and 7 of 10 (mark 80%). That misses. Scored again afterwards, with each polar cell's own permittivity: 7 changes are off by 62%, 72% and 63% of their mean size; the sign is right in 8, 6 and 7 of 10.", "SrTiO₃'s permittivity between ±1 MV/cm at room temperature, from a fit that is probably extrapolated, and which of two directions in rutile a field lowers more, in r²SCAN+rVV10, PBEsol and the LDA: 1 value is off by 39%, 54% and 17%, or with signs 39%, 54% and 17% (mark 30%); the sign is right in 1, 1 and 1 of 1 (mark 100%). That misses.", "Undoped oxides' soft modes at room temperature, in r²SCAN+rVV10, PBEsol and the LDA: 11 values are off by a mean 17%, 27% and 15%, or with signs −14%, −27% and −9% (mark 15%). That misses.", "Undoped oxides' lattice constants at room temperature, in r²SCAN+rVV10, PBEsol and the LDA: 12 values are off by a mean 0.2%, 0.3% and 1.2%, or with signs −0.2%, −0.3% and −1.2% (mark 0.5%). That passes.", "Undoped oxides' optical permittivity, which for the first method is PBEsol's on its structure, in r²SCAN+rVV10, PBEsol and the LDA: 7 values are off by a mean 15%, 16% and 15%, or with signs 15%, 16% and 15% (mark 10%). That misses.", "Undoped oxides' gaps, mostly optical ones, in HSE06, the dielectric-dependent hybrid, r²SCAN+rVV10, PBEsol and the LDA: 18 values are off by a mean 8%, 6%, 29%, 42% and 40%, or with signs −2.6%, 3.0%, −29%, −42% and −40% (mark 10%); 11 changes are off by 38%, 20%, 38%, 48% and 43% of their mean size (mark 50%); the sign is right in 10, 11, 10, 9 and 10 of 11 (mark 80%). That passes.", "A ferroelectric cell's permittivity is that of one frozen domain. So a dopant or strain that makes it more polar can lower it here, and yet raise it at room temperature, by bringing the Curie point nearer. No such permittivity has a check against measurements.", "A finer k-mesh moved a soft mode's force constant by up to 0.1 eV/Å² in rutile, anatase and SrTiO₃, which is about 3% of a permittivity of 100, and 30% of one of 1,000. Equivalent axes can differ by as much. Four cases were repeated whole on finer meshes, which moved their gaps by under 1%.", "In the first 63 repeats in Quantum ESPRESSO, with other potentials, PBEsol's 1/ε differed by a median 3%. Soft crystals differed more: KTaO₃'s permittivity was about 330 here and 2,500 there, and BaO's 109 and 75.", "A doped cell is one arrangement, and not an average over them. So the arrangement, and the cell's shape, can decide the sign of a change, and of a trend with the share.", "The learned potential slightly favours polar forms. Of the first 135 cells that were searched again from another seed, two ended lower, by 1 and 4 meV per formula unit. "], "static_permittivity_along_a_b_c": {"r²SCAN+rVV10": [62.0, 58.3, 25.4], "PBEsol": [64.3, 60.4, 27.0], "LDA": [49.7, 47.2, 24.7]}, "mean_static_permittivity": {"r²SCAN+rVV10": 48.6, "PBEsol": 50.6, "LDA": 40.5}, "optical_permittivity_along_a_b_c": {"PBEsol on the r²SCAN+rVV10 structure": [6.62, 6.59, 5.93], "PBEsol": [6.61, 6.58, 5.92], "LDA": [6.67, 6.63, 5.94]}, "along a (the most polarisable axis in PBEsol)": {"static_permittivity's_numerical_range": {"r²SCAN+rVV10": [60.4, 64.0], "PBEsol": [62.6, 66.4], "LDA": [48.9, 50.6]}, "permittivity_between_fields_of_±1_MV_per_cm": {"r²SCAN+rVV10": 59.9, "PBEsol": 62.7, "LDA": 49.5}, "polarisation_gained_in_each_field_uC_per_cm2": {"r²SCAN+rVV10": [5.04, 5.38], "PBEsol": [5.14, 5.79], "LDA": [4.24, 4.35]}, "energy_stored_in_each_field_J_per_cm3": {"r²SCAN+rVV10": [2.45, 2.64], "PBEsol": [2.49, 2.87], "LDA": [2.1, 2.18]}}, "soft_mode_along_a_b_c_per_cm": {"r²SCAN+rVV10": [246, 246, 333], "PBEsol": [235, 235, 319], "LDA": [246, 246, 339]}, "its_share_of_the_ions'_permittivity": {"r²SCAN+rVV10": [0.19, 0.2, 0.51], "PBEsol": [0.23, 0.12, 0.13], "LDA": [0.22, 0.14, 0.49]}, "the_cell's_lowest_and_highest_optical_vibration_per_cm": {"PBEsol": [69, 3329]}, "gap_eV": {"r²SCAN+rVV10": 2.52, "PBEsol": 2.14, "LDA": 2.09, "HSE06": 3.67, "dielectric-dependent hybrid": 3.55}, "dielectric-dependent_hybrid's_share_of_exact_exchange": 0.157, "space_group": {"r²SCAN+rVV10": "P1, whose arrangement is itself polar", "PBEsol": "P1, whose arrangement is itself polar", "LDA": "P1, whose arrangement is itself polar"}, "a_b_c_A": {"r²SCAN+rVV10": [3.778, 3.773, 9.599], "PBEsol": [3.769, 3.765, 9.644], "LDA": [3.737, 3.732, 9.557]}, "angles_deg": {"r²SCAN+rVV10": [89.8, 90.1, 90.0], "PBEsol": [89.8, 90.1, 90.0], "LDA": [89.8, 90.1, 90.0]}, "volume_per_formula_unit_A3": {"r²SCAN+rVV10": 34.21, "PBEsol": 34.21, "LDA": 33.31}, "mean_polar_shift_of_Ti_along_a_b_c_A": {"r²SCAN+rVV10": [0.004, 0.015, -0.001], "PBEsol": [0.005, 0.014, -0.002], "LDA": [0.004, 0.013, -0.002]}, "polarisation_of_the_ions'_shifts_by_formal_charges_uC_per_cm2": {"r²SCAN+rVV10": 1.7, "PBEsol": 1.5, "LDA": 1.5}, "what_explains_them_in_r²SCAN+rVV10": {"by_element": {"Ti": {"mean_bond_A": 1.945, "shortest_bond_A": 1.802, "coordination": 5.9, "largest_shift_A": 0.13, "mean_PBEsol_born_charge_along_a_b_c_e": [6.38, 6.37, 5.45]}, "Zn": {"mean_bond_A": 2.031, "shortest_bond_A": 1.945, "coordination": 5.7, "largest_shift_A": 0.04, "mean_PBEsol_born_charge_along_a_b_c_e": [2.54, 2.52, 2.84]}, "O": {"largest_shift_A": 0.52, "mean_PBEsol_born_charge_along_a_b_c_e": [-3.12, -3.1, -2.67]}, "H": {"mean_bond_A": 0.978, "shortest_bond_A": 0.976, "coordination": 1.0, "largest_shift_A": 0.51, "mean_PBEsol_born_charge_along_a_b_c_e": [0.75, 0.57, 0.43]}}, "framework's_bonds": {"ideal": 96, "lost": 0, "new": 0}, "valence_edge": {"over_the_mean_potential_at_the_oxygen_cores_eV": 122.42, "elements'_shares": {"O": 0.84, "Zn": 0.11, "Ti": 0.05}}, "conduction_edge": {"over_the_mean_potential_at_the_oxygen_cores_eV": 124.93, "elements'_shares": {"Ti": 0.98}}}, "changes": {"from": "anatase TiO₂, stress-free", "1000 over the mean static permittivity": {"r²SCAN+rVV10": -0.4, "PBEsol": 0.5, "LDA": 2.3, "methods_agree_on_the_sign": "too close to tell"}, "the permittivity between fields of ±1 MV/cm along the most polarisable axis": {"r²SCAN+rVV10": 2.6, "PBEsol": 0.1, "LDA": -3.6, "methods_agree_on_the_sign": "no"}, "the gap, in eV": {"r²SCAN+rVV10": -0.03, "PBEsol": 0.0, "LDA": -0.02, "HSE06": -0.02, "dielectric-dependent hybrid": 0.05, "methods_agree_on_the_sign": "no"}}, "r²SCAN+rVV10_structure": {"cell_A": [[7.555, -0.001, -0.008], [-0.001, 7.546, 0.011], [-0.01, 0.014, 9.599]], "fractional_positions": {"Ti": "0.0051 0.9998 0.9991; 0.2521 0.2558 0.4992; 0.9995 0.2526 0.2504; 0.2496 0.0049 0.7487; 0.9998 0.5019 0.0008; 0.2586 0.7518 0.5103; 0.9855 0.7540 0.2540; 0.2518 0.4987 0.7541; 0.5043 0.9942 0.9895; 0.7499 0.2504 0.5004; 0.5059 0.2638 0.2459; 0.7551 0.0014 0.7490; 0.5058 0.5040 0.9990; 0.7485 0.7531 0.5012; 0.7525 0.5014 0.7488", "Zn": "0.5057 0.7522 0.2498", "O": "0.0434 0.9986 0.2090; 0.2522 0.2511 0.7087; 0.0001 0.2504 0.4557; 0.2511 0.0034 0.9522; 0.2498 0.0045 0.5406; 0.0012 0.2493 0.0451; 0.2497 0.2851 0.2938; 0.0021 0.0020 0.7918; 0.9767 0.4997 0.2079; 0.2512 0.7518 0.7101; 0.0041 0.7579 0.4569; 0.2522 0.4985 0.9612; 0.2460 0.5001 0.5481; 0.9977 0.7516 0.0430; 0.2469 0.6917 0.2927; 0.0029 0.5003 0.7942; 0.4330 0.0039 0.2086; 0.7528 0.2519 0.7062; 0.5017 0.2552 0.4571; 0.7553 0.0042 0.9584; 0.7523 0.0029 0.5464; 0.5091 0.2460 0.0433; 0.7499 0.2209 0.2903; 0.5029 0.0019 0.7904; 0.5220 0.4957 0.2024; 0.7550 0.7511 0.7091; 0.4988 0.7534 0.4735; 0.7536 0.4971 0.9537; 0.7556 0.5017 0.5401; 0.5084 0.7536 0.0275; 0.7548 0.7796 0.2966; 0.5021 0.4994 0.7910", "H": "0.3034 0.0021 0.2109; 0.2524 0.5631 0.2833"}}, "run_times": ["a search with the learned potential PET-MAD (50 atoms): 455 s on 16 vCPUs (Intel Xeon).", "a search with the learned potential PET-MAD (50 atoms): 566 s on 32 vCPUs (AMD EPYC).", "PBEsol relaxation in VASP, 7 runs (50 atoms): 254 to 906 s each on 32 vCPUs (AMD EPYC, Intel Xeon).", "PBEsol forces on displaced atoms in VASP, 13 runs (50 atoms): 1,398 to 2,909 s each on 32 vCPUs (AMD EPYC, Intel Xeon).", "r²SCAN+rVV10 relaxation in VASP, 2 runs (50 atoms): 926 to 1,567 s each on 32 vCPUs (AMD EPYC).", "PBEsol permittivity and Born charges by perturbation theory in VASP, 2 runs (50 atoms): 1,229 to 2,860 s each on 32 vCPUs (AMD EPYC).", "r²SCAN+rVV10 forces on displaced atoms in VASP, 11 runs (50 atoms): 1,069 to 2,362 s each on 32 vCPUs (AMD EPYC, Intel Xeon).", "r²SCAN+rVV10 forces on a crystal that slides across the grid in VASP, 2 runs (50 atoms): 2,874 to 3,270 s each on 16 vCPUs (Intel Xeon).", "r²SCAN+rVV10 relaxation under constant forces in VASP, 3 runs (50 atoms): 565 to 1,729 s each on 32 vCPUs (AMD EPYC, Intel Xeon).", "r²SCAN+rVV10 levels on a fine mesh in VASP (50 atoms): 1,448 s on 32 vCPUs (Intel Xeon).", "PBEsol relaxation under constant forces in VASP, 2 runs (50 atoms): 402 to 453 s each on 32 vCPUs (AMD EPYC).", "PBEsol levels on a fine mesh in VASP, 2 runs (50 atoms): 544 to 798 s each on 32 vCPUs (Intel Xeon).", "LDA relaxation in VASP (50 atoms): 320 s on 32 vCPUs (Intel Xeon).", "LDA forces on displaced atoms in VASP, 6 runs (50 atoms): 158 to 2,047 s each on 32 vCPUs (AMD EPYC, Intel Xeon).", "LDA permittivity and Born charges by perturbation theory in VASP (50 atoms): 2,823 s on 32 vCPUs (Intel Xeon).", "LDA relaxation under constant forces in VASP, 2 runs (50 atoms): 322 to 375 s each on 32 vCPUs (AMD EPYC).", "LDA levels on a fine mesh in VASP (50 atoms): 1,430 s on 32 vCPUs (Intel Xeon).", "HSE06 single point in VASP (50 atoms): 1,230 s on 32 vCPUs (AMD EPYC).", "dielectric-dependent hybrid single point in VASP (50 atoms): 1,736 s on 32 vCPUs (AMD EPYC)."]}